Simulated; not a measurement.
{"material": "amorphous Si₂₂Se₇₈", "family": "selector and phase-change alloys", "design": {"base": "Se", "second": "Si", "second_percent": 22, "third": null, "third_percent": 0, "fourth": null, "fourth_percent": 0}, "nominal_atomic_percent": {"Se": 78.0, "Si": 22.0}, "method": "One cell of this glass, which learned potentials quenched from the melt and DFT then relaxed. One cell's values scatter about the glass's. The melts were cooled under a load, which was chosen to bring six trial glasses near their measured densities. So fast a quench leaves more disorder than a real glass has, and the composition may really crystallise or unmix. VASP then calculated the cells in r²SCAN+rVV10 at one k-point, without spin. A cell counts as relaxed if no force is over 0.15 eV/Å. A learned potential proposes how the ions follow a strain or a field, and directions in which it slides are pinned. That can leave one cell's modulus a fifth too high. The moduli are Voigt's averages, an upper bound. Neighbours are counted within 0.4 Å of the sum of their covalent radii but not across four-membered rings, and their means are over the atoms. The mean bond length averages each kind of bond's median. The formation energy is from the elements' crystals and molecules, whose runs had their own cutoff and k-meshes, with no correction. The electrons' responses are plain r²SCAN's. The spectrum is of independent electrons on a finer mesh, with the empty bands raised by HSE06's shift. Tauc's line is fitted where α is 100,000 to 400,000 per cm. The index is at 1550 nm, from that spectrum alone. The index leaves out the defects' absorption, below the Tauc gap or under 0.25 eV in r²SCAN. A nearly gapless cell's index can be a fifth from the others'.", "check_against_measurements": {"summary": "Against measurements on chalcogenide films and glasses, this method's mean error, and its root-mean-square error in a change, were: density 3% low and 4% (32 cases, and 1 with no value); Young's modulus 14% low and 20% (32 cases); index 7% high and 11% (18 cases); dielectric constant κ 4% high and 24% (8 cases, and 2 with no value); Tauc gap 22% low and 29% (27 cases). Over amorphous materials of all sorts, they were 1% high and 2% for 50 bond lengths, and 1% high and 13% for 53 coordination numbers. Between like materials the Tauc gap did no better than predicting no change. There were too few cases to judge dielectric constant κ. No formation energy or thermal conductivity was compared.", "properties": {"density": {"bar": "met", "least_change_taken_as_resolved": "10%"}, "Young's modulus": {"bar": "missed, with an error in a change of 20%, against a bar of 13% and 44% for predicting no change", "least_change_taken_as_resolved": "22%"}, "refractive index": {"bar": "missed, with an error in a change of 11%, against a bar of 3.5% and 22% for predicting no change", "least_change_taken_as_resolved": "13%"}, "mean bond length": {"bar": "missed, with an error in a change of 2.7% among films, against a bar of 2% and 22% for predicting no change", "least_change_taken_as_resolved": "4%"}, "mean coordination number": {"bar": "missed, with an error in a change of 13% (15% among films), against a bar of 10% and 69% for predicting no change", "least_change_taken_as_resolved": "17%"}}, "failed": {"Tauc gap, between like materials": "an error in a change of 29%, against a bar of 9% and 24% for predicting no change"}}, "atoms_in_the_cell": {"Se": 78, "Si": 22}, "density_g_per_cm3": 3.499, "youngs_modulus_gpa": 12.147, "mean_coordination": 2.44, "mean_bond_length_angstrom": 2.309, "formation_energy_ev_per_atom": -0.252, "static_dielectric_constant": 5.852, "refractive_index": 2.185, "bulk_modulus_gpa": 8.62, "shear_modulus_gpa": 4.801, "electronic_dielectric_constant": 4.831, "hse06_gap_between_levels_at_gamma_ev": 2.355, "failures": [], "structure_from_the_learned_potential": {"cubic_cell_side_angstrom": 14.7, "positions_angstrom": {"Se": [[13.819, 3.613, 7.36], [12.69, 10.146, 10.329], [13.595, 10.359, 3.246], [13.326, 13.909, 12.889], [4.35, 8.84, 12.284], [0.211, 10.038, 7.143], [13.111, 2.438, 2.822], [12.365, 14.555, 5.445], [7.275, 7.216, 6.574], [11.236, 9.778, 7.137], [12.366, 5.925, 1.839], [14.01, 7.291, 0.799], [3.357, 4.98, 10.556], [4.277, 11.144, 3.835], [9.069, 4.686, 3.575], [6.618, 12.967, 5.624], [1.977, 9.34, 12.476], [1.989, 9.832, 1.324], [4.089, 4.946, 6.033], [14.387, 13.232, 9.494], [1.538, 1.889, 9.515], [12.456, 1.244, 9.823], [1.489, 10.22, 10.437], [9.12, 5.412, 0.14], [4.134, 11.636, 8.202], [5.522, 9.707, 0.605], [13.295, 6.946, 8.356], [9.482, 10.142, 4.292], [4.5, 1.035, 6.448], [13.857, 2.163, 0.63], [2.568, 3.687, 2.572], [8.094, 0.595, 8.105], [4.188, 7.217, 3.18], [10.463, 11.125, 13.009], [6.805, 5.552, 3.323], [5.846, 1.917, 3.063], [0.91, 6.76, 5.195], [2.461, 2.797, 13.143], [7.389, 9.564, 3.465], [13.67, 10.529, 14.123], [4.53, 8.28, 10.053], [7.229, 3.665, 6.625], [5.929, 2.353, 11.652], [10.45, 5.649, 7.144], [8.066, 12.443, 0.985], [2.676, 5.894, 1.851], [7.91, 11.662, 7.177], [4.214, 12.944, 0.478], [2.104, 12.045, 4.349], [8.892, 9.601, 9.898], [7.756, 8.36, 13.124], [10.664, 2.441, 5.843], [10.783, 9.072, 1.206], [14.016, 12.918, 5.846], [4.682, 0.24, 4.242], [0.659, 13.95, 7.433], [13.599, 4.662, 3.392], [5.466, 5.209, 13.683], [10.638, 12.941, 9.361], [0.537, 13.333, 1.435], [3.455, 8.552, 6.722], [11.534, 13.404, 1.15], [4.213, 2.395, 1.489], [8.577, 3.19, 14.224], [1.47, 12.615, 10.819], [10.354, 13.34, 5.499], [6.198, 8.948, 5.4], [5.106, 13.517, 9.212], [9.469, 14.638, 12.868], [0.869, 6.954, 9.026], [14.256, 4.268, 11.168], [5.68, 10.062, 9.065], [11.036, 7.547, 12.212], [8.32, 5.18, 11.152], [10.945, 3.081, 9.665], [6.762, 12.053, 12.452], [11.765, 2.288, 14.231], [10.652, 8.294, 3.431]], "Si": [[3.179, 6.866, 5.206], [8.731, 12.548, 13.496], [7.113, 3.985, 12.677], [6.13, 14.373, 7.342], [1.696, 3.521, 11.112], [6.268, 5.422, 5.553], [13.042, 9.334, 1.255], [0.831, 11.356, 2.553], [9.324, 13.414, 7.565], [3.927, 10.96, 1.599], [9.259, 4.214, 5.771], [14.137, 2.74, 9.453], [13.473, 12.713, 0.125], [11.481, 0.033, 13.978], [9.53, 9.274, 12.055], [13.113, 9.22, 8.279], [9.097, 6.52, 12.816], [11.546, 3.677, 7.537], [4.298, 3.845, 12.297], [1.28, 8.04, 7.065], [6.134, 11.825, 14.639], [10.784, 10.659, 9.183]]}}, "structure_relaxed_by_dft": {"cubic_cell_side_angstrom": 14.761, "positions_angstrom": {"Se": [[13.766, 3.525, 7.496], [12.794, 10.128, 10.273], [13.741, 10.642, 3.17], [13.532, 14.355, 13.103], [4.34, 8.994, 12.307], [0.175, 9.9, 7.027], [13.54, 2.889, 2.897], [12.419, 14.6, 5.666], [7.105, 6.942, 6.85], [11.256, 9.751, 7.1], [12.537, 6.114, 1.127], [14.373, 7.64, 0.825], [3.273, 5.041, 10.722], [4.282, 11.075, 3.936], [9.023, 5.164, 3.741], [6.959, 12.639, 5.53], [1.947, 9.11, 12.371], [2.095, 10.194, 1.176], [3.951, 4.727, 5.963], [14.518, 13.321, 9.709], [1.432, 1.94, 9.77], [12.466, 1.224, 10.084], [1.484, 10.156, 10.394], [9.057, 5.741, 0.348], [4.084, 11.51, 8.044], [5.673, 9.789, 0.684], [13.263, 6.876, 8.317], [9.525, 10.085, 4.157], [4.657, 0.633, 5.988], [13.811, 2.719, 0.652], [2.684, 3.266, 2.547], [8.113, 0.422, 7.996], [3.831, 6.981, 3.015], [10.683, 11.234, 12.907], [6.658, 5.536, 3.42], [6.121, 1.786, 2.729], [0.749, 6.479, 5.22], [2.247, 3.053, 13.398], [7.386, 9.221, 3.656], [13.945, 10.914, 14.129], [4.64, 8.238, 10.114], [7.187, 3.43, 6.497], [5.777, 2.488, 12.17], [10.296, 5.51, 7.398], [8.387, 12.382, 0.984], [2.344, 5.474, 1.914], [8.078, 11.489, 7.301], [4.576, 13.108, 0.648], [2.201, 12.169, 4.403], [8.964, 9.707, 9.924], [7.848, 8.558, 13.171], [10.723, 2.534, 5.682], [11.013, 9.408, 0.992], [14.07, 12.919, 6.033], [5.208, 14.663, 3.806], [0.677, 13.962, 7.59], [12.551, 5.151, 3.188], [5.278, 5.532, 13.894], [10.867, 12.979, 9.229], [0.662, 13.659, 1.549], [3.37, 8.365, 6.602], [11.699, 13.564, 1.226], [4.369, 2.245, 1.26], [8.354, 3.504, 0.001], [1.542, 12.522, 10.917], [10.418, 13.432, 5.423], [6.371, 8.877, 5.712], [5.109, 13.426, 8.944], [9.629, 14.751, 12.984], [0.775, 6.86, 9.0], [14.169, 4.389, 11.277], [5.667, 9.992, 8.999], [11.059, 7.546, 12.201], [8.253, 5.16, 11.492], [10.826, 2.894, 9.665], [6.939, 12.152, 12.559], [11.59, 2.457, 14.565], [10.795, 8.425, 3.146]], "Si": [[3.018, 6.644, 5.138], [8.957, 12.619, 13.541], [6.952, 4.184, 13.106], [6.244, 14.162, 7.084], [1.558, 3.64, 11.293], [6.144, 5.259, 5.628], [13.264, 9.65, 1.145], [0.958, 11.615, 2.543], [9.407, 13.332, 7.52], [4.103, 11.1, 1.673], [9.202, 4.23, 5.805], [14.08, 2.767, 9.643], [13.687, 13.037, 0.201], [11.592, 0.2, 14.175], [9.655, 9.371, 12.061], [13.138, 9.156, 8.217], [9.103, 6.644, 12.976], [11.486, 3.56, 7.577], [4.138, 4.053, 12.593], [1.197, 7.867, 6.997], [6.389, 11.877, 0.01], [10.889, 10.686, 9.149]]}}, "run_times": ["melt and quench on a learned NEP in LAMMPS, and an anneal on PET-MAD-S 1.6, 6 runs (100 atoms): 1,118 to 1,559 s each on 4 vCPUs (AMD EPYC).", "r²SCAN+rVV10 relaxation in VASP, 6 runs (100 atoms): 556 to 1,895 s each on 16 vCPUs (AMD EPYC).", "r²SCAN response to a field in VASP, 4 runs (100 atoms): 991 to 2,544 s each on 16 vCPUs (AMD EPYC, Intel Xeon).", "r²SCAN+rVV10 force constants in VASP, 4 runs (100 atoms): 548 to 1,164 s each on 16 vCPUs (AMD EPYC, Intel Xeon).", "r²SCAN+rVV10 elastic constants in VASP, 6 runs (100 atoms): 873 to 1,424 s each on 16 vCPUs (AMD EPYC).", "HSE06 levels in VASP, 4 runs (100 atoms): 132 to 187 s each on 16 vCPUs (AMD EPYC, Intel Xeon).", "r²SCAN optical spectrum in VASP, 4 runs (100 atoms): 387 to 1,063 s each on 16 vCPUs (AMD EPYC, Intel Xeon)."]}